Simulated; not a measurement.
{"formula": "CaLaMnRuO6", "space_group": "Pc", "property": "Mössbauer parameters", "of": {"nucleus": "99Ru"}, "method": {"name": "r²SCAN", "program": "dft", "known_error": "In our tests its isomer shifts missed 11 measured ones by 0.06 mm/s on average, of a range of 1.9."}, "notes": ["The parameters are for atoms at rest. Velocities are for the γ ray of 89.4 keV. They are calculated without the U, on the structure and in the magnetic order that r²SCAN+U gave. The coupling is eQVzz, for the excited level's tabulated quadrupole moment Q of +231 mb (Stone, IAEA, INDC(NDS)-0833, 2021).", "The hyperfine field rests on the calculated magnetic order, leaves out its orbital and dipolar parts, which can be as large, and isn't given as a value. In our tests on two oxides, with parallel spins, it was 0.9 and 2.9 times the measured one.", "The isomer shift is against Ru metal, from the density at the nucleus by a straight line that is fitted to the measured shifts of 11 sites. Four of those are complex ions, which we calculated in salts of our own choice. We haven't compared this nucleus's calculated couplings with measured ones.", "The gradients are those of the magnetic state, whose order, uneven filling of the orbitals or slight distortion can give a site a gradient or an asymmetry that the structure's symmetry forbids.", "The gradient at Ru depends on how its open d shell is filled, which spin–orbit coupling, left out here, can change. In our tests on four salts of Fe with nearly degenerate d orbitals, the splittings were mostly 1.6 to 3 times too large.", "The remaining notes are on the crystal's structure and ground state.", "r²SCAN+U can choose the wrong magnetic order, or give one to a crystal that really has none."], "caution": "The crystal's structure or ground state is in some doubt; see the notes after the results.", "values": {"sites": {"Ru": {"isomer_shift_mm_per_s": -0.07, "quadrupole_coupling_mm_per_s": 0.22, "Vzz_1e21_V_per_m2": 2.78, "asymmetry": 0.48, "Vzz_axis": "at 40° to its shortest bond (to O)", "contact_hyperfine_field_T": null}}}, "structure": {"cell": {"a": 5.502, "b": 5.668, "c": 9.562, "beta": 125}, "sites": [["Ca", "2a", 0, 0.1932, 0], ["La", "2a", 0.477, 0.2959, 0.5013], ["Mn", "2a", 0.7345, 0.2491, 0.2492], ["Ru", "2a", 0.2372, 0.2495, 0.7518], ["O", "2a", 0.0889, 0.0342, 0.299], ["O", "2a", 0.3734, 0.4626, 0.1991], ["O", "2a", 0.4757, 0.0501, 0.7056], ["O", "2a", 0.5746, 0.277, 0.9913], ["O", "2a", 0.9092, 0.2181, 0.509], ["O", "2a", 0.994, 0.4416, 0.7982]], "relaxed_in": "r²SCAN+U (U = 1.7 eV on Mn)", "starting_structure": "a calculated one from the Materials Project"}, "ground_state": {"method": "r²SCAN+U", "program": "dft", "energy_above_hull_meV_per_atom": 4, "magnetic_order": "ferrimagnetic"}, "notes_on_the_results": {"notes": ["At Ru the calculation gives a contact hyperfine field of +47.5 T, counted as positive along the crystal's net spin moment.", "By Löwdin's projections, Ru's d orbitals hold 6.07 electrons, and dxy + dx²−y² − (dxz + dyz)/2 − dz² is +0.09, with z along the axis of Vzz. These counts move charge from anions to cations, so they compare only between sites with like neighbours, and to about 0.03 electron. A positive imbalance makes Vzz more positive, but uneven p orbitals, which aren't counted, often outweigh it.", "The remaining notes are on the crystal's structure and ground state.", "The electrons with a U may settle in several states, and this is the lowest that a search found in this cell.", "The crystal has moments on Ru, which has no U, and in our tests on such compounds so narrow a gap in r²SCAN+U was typically a seventh of HSE06's.", "The ground state leaves out spin–orbit coupling, which is strong on Ru, and can change or remove the moments, and with them the order and any gap."]}, "run_times": {"this_property": ["r²SCAN single point (20 atoms, 36 k-points, spin-polarised): 84 s on 4 vCPUs (AMD EPYC).", "r²SCAN single point, 2 runs (20 atoms, 150 k-points, spin-polarised): 76 to 78 s each on 16 vCPUs (AMD EPYC).", "r²SCAN single point with electric field gradients (20 atoms, 150 k-points, spin-polarised): 66 s on 16 vCPUs (AMD EPYC).", "Together these used 64 vCPU-minutes."]}}